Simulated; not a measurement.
{"formula": "Cu2HfIn", "space_group": "P6_3/mmc", "property": "relaxed structure and formation energy", "method": {"name": "r²SCAN", "program": "dft", "known_error": "On alloys and other crystals with few anions or none in our tests, it missed measured formation enthalpies by 0.05 eV per atom and volumes by 1.5% on average. Its competing phases and elements may have used any of our builds. Put on one zero, their energies agreed within 0.13 meV per atom in nine of ten, but about one magnetic run in fifty ended in another state."}, "notes": ["A learned potential took the relaxation's first steps, and DFT finished it. No distortion of lower symmetry was looked for, except any that an order of spins or orbitals brings, so the crystal may be unstable against one.", "The values with spin–orbit coupling rest on a further run, with no atom moved. All the others leave it out.", "The hull is built from a list of measured and predicted phases of these elements, in the same method. Most of those were relaxed by a learned potential and then loosely by DFT, which in a few left the potential's cell as it was.", "In our tests the cohesive energies of 22 transition metals missed by 0.4 eV per atom on average, and a compound carries its elements' errors in proportion.", "The states at the Fermi level are averaged over about 0.1 eV.", "The formation energy is relative to fcc Cu, hcp Hf and tetragonal In."], "structure": {"cell": {"a": 4.357, "c": 7.98}, "sites": [["Cu", "4f", "1/3", "2/3", 0.5973], ["Hf", "2c", "1/3", "2/3", 0.25], ["In", "2a", 0, 0, 0]], "relaxed_in": "r²SCAN", "before_relaxation": {"source": "a calculated one from the Open Quantum Materials Database", "space_group": "P6_3/mmc", "cell": {"a": 4.382, "c": 7.999}, "sites": [["Cu", "4f", "1/3", "2/3", 0.5974], ["Hf", "2c", "1/3", "2/3", 0.25], ["In", "2a", 0, 0, 0]]}}, "values": {"formation_energy_eV_per_atom": -0.214, "energy_above_hull_meV_per_atom": 0, "cohesive_energy_eV_per_atom": 4.35, "band_gap_eV": 0.0, "states_at_fermi_level_per_eV_per_atom": 0.31, "unenhanced_sommerfeld_coefficient_mJ_per_K2_per_mol_of_atoms": 0.74, "density_g_per_cm3": 10.64, "volume_Å3_per_atom": 16.4, "magnetic_order": "none", "formation_energy_with_spin_orbit_eV_per_atom": -0.214, "band_gap_with_spin_orbit_eV": 0.0, "states_at_fermi_level_with_spin_orbit_per_eV_per_atom": 0.31, "dimensions_of_bonding": 3, "is_polar": false, "nearest_neighbours_Å": {"Cu–Cu": 2.44, "Cu–In": 2.63, "Cu–Hf": 2.77}, "neighbours": {"Cu": "4 Cu (1 at 2.44 and 3 at 2.96 Å), 3 In at 2.63 Å and 4 Hf (1 at 2.77 and 3 at 2.80 Å)", "Hf": "8 Cu (2 at 2.77 and 6 at 2.80 Å) and 6 In at 3.21 Å", "In": "6 Cu at 2.63 Å and 6 Hf at 3.21 Å"}, "shortest_distances_of_other_pairs_Å": {"In–In": 3.99}, "lowest_mixture_of_other_formulas": [{"formula": "Hf2Cu2In", "space_group": "P4_2/mnm", "share_of_atoms": 0.492, "formation_energy_eV_per_atom": -0.283, "structure_is_from": "the Materials Project"}, {"formula": "HfCu8In3", "space_group": "R3m", "share_of_atoms": 0.455, "formation_energy_eV_per_atom": -0.11, "structure_is_from": "Alexandria"}, {"formula": "Hf2In5", "space_group": "P4/mbm", "share_of_atoms": 0.053, "formation_energy_eV_per_atom": -0.251, "structure_is_from": "the Materials Project"}], "energy_above_that_mixture_meV_per_atom": -11}, "notes_on_the_results": {"notes": ["Another structure of this formula, one from the Materials Project in space group Fm-3m, lies 2 meV per atom above the crystal, which counts as a tie, and its volume is about 2% smaller.", "No lower state came from starting with parallel spins."]}, "run_times": {"relaxation_and_ground_state": ["The learned potential PET-MAD, first guess at the structure, which DFT may not use (8 atoms): 14 s on 4 vCPUs (AMD EPYC).", "r²SCAN single point, 5 runs (8 atoms): from 9 s (320 k-points, light settings) to 18 s (320 k-points, spin-polarised, light settings) on 4 vCPUs (Intel Xeon), summing to 68 s.", "r²SCAN relaxation (8 atoms, 405 k-points, 4 steps): 17 s on 4 vCPUs (Intel Xeon).", "r²SCAN single point with band energies (8 atoms, 405 k-points, bands at 155 k-points): 23 s on 4 vCPUs (Intel Xeon).", "r²SCAN single point with density of states (8 atoms, 196 k-points, 1,568-point k-mesh for the density of states): 17 s on 4 vCPUs (Intel Xeon).", "r²SCAN+SOC single point with density of states (8 atoms, 196 k-points, 1,568-point k-mesh for the density of states): 32 s on 16 vCPUs (Intel Xeon).", "Together these used 18 vCPU-minutes."]}}